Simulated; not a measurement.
{"formula": "Na3Tb2YTe6", "space_group": "C2/m", "property": "band gap", "method": {"name": "HSE06, without phonons or spin–orbit coupling, but for the values that name the coupling", "program": "our DFT code", "known_error": "In our tests on six semiconductors with 4f electrons in the core, HSE06's gap was narrower than the measured one, mostly an edge of absorption, by 0.35 eV on average and by up to 0.6."}, "notes": ["HSE06's band edges were sought on its k-mesh, at points where the ground state's bands lie at or near their edges, and where its own levels pointed to a narrower gap. So a place that symmetry doesn't fix is usually taken from those bands, and is only rough.", "Real 4f levels can lie within the gap, and absorb light below it.", "Coordinates of k are in the reciprocal axes of the conventional cell.", "The remaining notes are on the crystal's structure and ground state.", "Tb is calculated as trivalent, with its 4f electrons held in the core, so their moment and levels are left out. Its PAW file is pslibrary's, regenerated with an added f projector that was set by agreement with VASP.", "The ground state's values with spin–orbit coupling are our DFT code's without it, plus the changes that VASP finds in r²SCAN, since our DFT code can't add it with our PAW files that hold 4f electrons in the core."], "caution": "The crystal's structure or ground state is in some doubt; see the notes after the results.", "structure": {"cell": {"a": 7.623, "b": 13.201, "c": 7.851, "beta": 108.88}, "sites": [["Na", "2a", 0, 0, 0], ["Na", "4g", 0, 0.3332, 0], ["Tb", "4h", 0, 0.1666, 0.5], ["Y", "2d", 0, 0.5, 0.5], ["Te", "4i", 0.2459, 0, 0.7362], ["Te", "8j", 0.2452, 0.3336, 0.7361]], "relaxed_in": "r²SCAN+rVV10", "starting_structure": "a calculated one from the Alexandria database"}, "values": {"band_gap_eV": 1.78, "gap_type": "indirect", "valence_top_at": "Γ", "conduction_bottom_at": "zone-boundary point k = (0, 1, 0)", "least_direct_gap_eV": 2.43, "least_direct_gap_at": "near k = (0.01, 0.8, 0)", "band_gap_with_spin_orbit_eV": 1.48, "least_direct_gap_with_spin_orbit_eV": 2.3}, "ground_state": {"method": "r²SCAN+rVV10", "program": "our DFT code", "energy_above_hull_meV_per_atom": 0, "band_gap_eV": 1.43, "band_gap_with_spin_orbit_eV": 1.14, "magnetic_order_without_4f_moments": "none"}, "notes_on_the_results": {"notes": ["The gap with spin–orbit coupling is HSE06's, less the 0.30 eV that the coupling takes from the gap in VASP's r²SCAN on this structure. That is only an estimate, and may be too wide, since VASP's band edges weren't searched for. The least direct gap with it is estimated in the same way. The coupling can't be added in our DFT code, since our PAW files with 4f electrons in the core are only scalar-relativistic.", "The remaining notes are on the crystal's structure and ground state.", "The ground state's band edges weren't searched for again with spin–orbit coupling, so its gap with that may be too wide."]}, "run_times": {"this_property": ["Our DFT code, HSE06 single point with band energies (12 atoms, 36 k-points, bands at 5 k-points): 5.1 min on 16 vCPUs (Intel Xeon)."]}}